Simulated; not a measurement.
{"formula": "BaB2C2", "space_group": "I4/mcm", "property": "dielectric response", "method": {"name": "r²SCAN perturbation theory, at 0 K", "program": "dft", "known_error": "In our tests against measurements, in r²SCAN, electronic permittivities were typically 5% off (81 crystals)."}, "caution": "Some of these results are doubtful; see the notes after them.", "values": {"static_permittivity": null, "electronic_permittivity": null, "ionic_permittivity": null, "refractive_index": null, "principal_refractive_indices": null, "birefringence": null, "reflectance_below_the_gap": null, "electronic_polarisability_Å3_per_formula_unit": null, "static_permittivity_tensor": null, "electronic_permittivity_tensor": null, "born_charges_e": null, "infrared_active_frequencies_cm-1": null, "permittivity_that_each_adds": null, "other_optical_frequencies_cm-1": null, "highest_polar_longitudinal_frequency_cm-1": null}, "structure": {"cell": {"a": 5.424, "c": 9.043}, "sites": [["Ba", "4a", 0, 0, 0.25], ["B", "8h", 0.1403, 0.6403, 0], ["C", "8h", 0.3425, 0.8425, 0]], "relaxed_in": "r²SCAN", "starting_structure": "a calculated one from the Open Quantum Materials Database"}, "ground_state": {"method": "r²SCAN", "program": "dft", "energy_above_hull_meV_per_atom": 29, "magnetic_order": "none"}, "notes_on_the_results": {"notes": ["The k-mesh may be coarse for the vibrations. It wasn't refined further, since a small error in their forces would change the static permittivity by under 4%.", "The numbers that follow are only as calculated, and are too unsure to count as results. In r²SCAN the least direct gap is only 0.29 eV, under our limit of 0.3 eV, below which the response to a field may not be converged.", "Electronic permittivity ε∞, with the ions held: 15.78 in the plane of a and b and 7.59 along c, with a mean of 13.05. Well below the gap and above the vibrations, the mean gives a refractive index of 3.612, and the birefringence is 1.217, with the lower index for a field along c. The least direct gap is only 0.29 eV in r²SCAN, whose gaps are usually too narrow, so the electronic permittivity and the figures that grow with it may be too large. In our tests r²SCAN's ε∞ was 7% above measurement in GaAs, but 29% in Cu₂O, whose band edge has d states.", "Born charges in e, as means over directions: Ba +2.55 (principal values +1.86, +1.86 and +3.94), B +2.33 (principal values −0.21, +2.00 and +5.20), C −3.61 (principal values −5.92, −3.14 and −1.76).", "Static permittivity, with the ions free and the cell held: 22.6 in the plane of a and b and 17.2 along c, with a mean of 20.8. Of the 7.80 that the ions add to the mean permittivity, 3.16 comes from the vibration at 197 cm⁻¹ (kinetic energy 47% C, 29% B and 25% Ba), 2.60 from that at 1043 cm⁻¹ (53% C and 47% B) and 1.46 from that at 174 cm⁻¹ (39% C, 36% B and 25% Ba). The polar vibrations' mean frequency, weighted by what each adds and taken over inverse squares, is 242 cm⁻¹.", "Optical vibrations at Γ, without the longitudinal shift, run from 82 to 1224 cm⁻¹, and number 27. The lowest optical vibration's kinetic energy is 89% Ba, and the highest one's 60% C and 40% B. With the field that a long polar wave brings, the polar vibrations reach 1173 cm⁻¹ at most, so the highest frequency is still the 1224 of one that isn't polar.", "The remaining notes are on the crystal's structure and ground state.", "In r²SCAN, a gap as narrow as this crystal's is often half the real one, or less."]}, "run_times": {"this_property": ["r²SCAN DFPT Γ-point phonons, permittivity and Born charges with their ground state (10 atoms, 288 k-points, 13×13×13 k-mesh for the density and further k-points of its own for the field's response): 80 s on 16 vCPUs (Intel Xeon)."]}}